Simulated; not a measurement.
{"formula": "Y3InO6", "space_group": "R-3", "property": "shifts of the vibrations at Γ with pressure", "method": {"name": "harmonic modes at Γ, from force constants by perturbation theory in r²SCAN, in cells with 2% less and more volume, with the shape and atoms relaxed", "program": "The DFT code, with our own scripts for the modes and their slopes", "known_error": "In our tests on 14 insulators without moments, half of 62 measured slopes, all under 10 cm⁻¹ per GPa, were met within 0.4, and nine in ten within 1.1."}, "notes": ["A Grüneisen parameter is −d ln ν/d ln V, and a slope is that times the frequency over the bulk modulus, both at zero pressure and 0 K.", "In our tests, two codes' Grüneisen parameters differed by up to 0.15 for lines above 170 cm⁻¹, and mostly by up to 0.4 for those from 90 to 150, and none under 90 was compared. For a line near 90 cm⁻¹ that pressure softens fast, they were −5.9 and −4.4.", "Polar modes are taken at their transverse frequencies.", "The remaining notes are on the crystal's structure and ground state.", "The gap in r²SCAN is typically 20 to 30% too narrow, by our tests."], "caution": "The crystal's structure or ground state is in some doubt; see the notes after the results.", "values": {"highest_mode_slope_cm-1_per_GPa": 5.5, "highest_mode_gruneisen_parameter": 1.37, "least_gruneisen_parameter_of_modes_from_50_cm-1": -0.7, "modes": [{"frequency_cm-1": 98, "symmetry": "Eu", "allowed_in": "infrared", "gruneisen_parameter": -0.7, "slope_cm-1_per_GPa": -0.4, "kinetic_energy_and_motion": "Y 57%, In 27%, O 16%"}, {"frequency_cm-1": 108, "symmetry": "Au", "allowed_in": "infrared", "gruneisen_parameter": -0.1, "slope_cm-1_per_GPa": -0.1, "kinetic_energy_and_motion": "In 47%, Y 42%"}, {"frequency_cm-1": 143, "symmetry": "Eu", "allowed_in": "infrared", "gruneisen_parameter": 0.8, "slope_cm-1_per_GPa": 0.8, "kinetic_energy_and_motion": "In 49%, Y 43%"}, {"frequency_cm-1": 149, "symmetry": "Ag", "allowed_in": "Raman", "gruneisen_parameter": 0.7, "slope_cm-1_per_GPa": 0.7, "kinetic_energy_and_motion": "Y 94%"}, {"frequency_cm-1": 166, "symmetry": "Eg", "allowed_in": "Raman", "gruneisen_parameter": 0.9, "slope_cm-1_per_GPa": 0.9, "kinetic_energy_and_motion": "Y 94%"}, {"frequency_cm-1": 169, "symmetry": "Au", "allowed_in": "infrared", "gruneisen_parameter": 0.8, "slope_cm-1_per_GPa": 0.9, "kinetic_energy_and_motion": "Y 64%, In 30%"}, {"frequency_cm-1": 173, "symmetry": "Au", "allowed_in": "infrared", "gruneisen_parameter": 1.35, "slope_cm-1_per_GPa": 1.5, "kinetic_energy_and_motion": "In 54%, Y 43%"}, {"frequency_cm-1": 180, "symmetry": "Ag", "allowed_in": "Raman", "gruneisen_parameter": 1.16, "slope_cm-1_per_GPa": 1.4, "kinetic_energy_and_motion": "Y 98%"}, {"frequency_cm-1": 201, "symmetry": "Eg", "allowed_in": "Raman", "gruneisen_parameter": 1.08, "slope_cm-1_per_GPa": 1.4, "kinetic_energy_and_motion": "Y 88%"}, {"frequency_cm-1": 209, "symmetry": "Eu", "allowed_in": "infrared", "gruneisen_parameter": 1.17, "slope_cm-1_per_GPa": 1.6, "kinetic_energy_and_motion": "In 60%, Y 36%"}, {"frequency_cm-1": 241, "symmetry": "Ag", "allowed_in": "Raman", "gruneisen_parameter": 1.12, "slope_cm-1_per_GPa": 1.8, "kinetic_energy_and_motion": "Y 94%"}, {"frequency_cm-1": 243, "symmetry": "Eu", "allowed_in": "infrared", "gruneisen_parameter": 1.91, "slope_cm-1_per_GPa": 3.0, "kinetic_energy_and_motion": "Y 65%, In 22%"}, {"frequency_cm-1": 254, "symmetry": "Eg", "allowed_in": "Raman", "gruneisen_parameter": 1.42, "slope_cm-1_per_GPa": 2.4, "kinetic_energy_and_motion": "O 59%, Y 41%"}, {"frequency_cm-1": 266, "symmetry": "Au", "allowed_in": "infrared", "gruneisen_parameter": 1.4, "slope_cm-1_per_GPa": 2.4, "kinetic_energy_and_motion": "Y 66%, In 19%"}, {"frequency_cm-1": 267, "symmetry": "Eg", "allowed_in": "Raman", "gruneisen_parameter": 1.49, "slope_cm-1_per_GPa": 2.6, "kinetic_energy_and_motion": "Y 60%, O 40%"}, {"frequency_cm-1": 292, "symmetry": "Eu", "allowed_in": "infrared", "gruneisen_parameter": 1.29, "slope_cm-1_per_GPa": 2.5, "kinetic_energy_and_motion": "O 77%, Y 18%; stretches Y–O"}, {"frequency_cm-1": 299, "symmetry": "Ag", "allowed_in": "Raman", "gruneisen_parameter": 1.19, "slope_cm-1_per_GPa": 2.3, "kinetic_energy_and_motion": "O 99%; stretches Y–O"}, {"frequency_cm-1": 317, "symmetry": "Au", "allowed_in": "infrared", "gruneisen_parameter": 1.13, "slope_cm-1_per_GPa": 2.4, "kinetic_energy_and_motion": "O 79%, In 16%"}, {"frequency_cm-1": 328, "symmetry": "Eg", "allowed_in": "Raman", "gruneisen_parameter": 1.63, "slope_cm-1_per_GPa": 3.5, "kinetic_energy_and_motion": "O 92%"}, {"frequency_cm-1": 340, "symmetry": "Eu", "allowed_in": "infrared", "gruneisen_parameter": 1.4, "slope_cm-1_per_GPa": 3.1, "kinetic_energy_and_motion": "O 86%"}, {"frequency_cm-1": 346, "symmetry": "Au", "allowed_in": "infrared", "gruneisen_parameter": 2.13, "slope_cm-1_per_GPa": 4.8, "kinetic_energy_and_motion": "O 94%; stretches Y–O"}, {"frequency_cm-1": 353, "symmetry": "Au", "allowed_in": "infrared", "gruneisen_parameter": 2.03, "slope_cm-1_per_GPa": 4.7, "kinetic_energy_and_motion": "O 90%; stretches Y–O"}, {"frequency_cm-1": 359, "symmetry": "Eg", "allowed_in": "Raman", "gruneisen_parameter": 1.34, "slope_cm-1_per_GPa": 3.1, "kinetic_energy_and_motion": "O 97%; stretches Y–O"}, {"frequency_cm-1": 360, "symmetry": "Eu", "allowed_in": "infrared", "gruneisen_parameter": 1.59, "slope_cm-1_per_GPa": 3.8, "kinetic_energy_and_motion": "O 90%; stretches Y–O"}, {"frequency_cm-1": 367, "symmetry": "Ag", "allowed_in": "Raman", "gruneisen_parameter": 1.49, "slope_cm-1_per_GPa": 3.6, "kinetic_energy_and_motion": "O 97%; stretches Y–O"}, {"frequency_cm-1": 373, "symmetry": "Ag", "allowed_in": "Raman", "gruneisen_parameter": 1.05, "slope_cm-1_per_GPa": 2.6, "kinetic_energy_and_motion": "O 95%; stretches Y–O"}, {"frequency_cm-1": 402, "symmetry": "Eu", "allowed_in": "infrared", "gruneisen_parameter": 1.92, "slope_cm-1_per_GPa": 5.1, "kinetic_energy_and_motion": "O 92%; stretches Y–O"}, {"frequency_cm-1": 404, "symmetry": "Ag", "allowed_in": "Raman", "gruneisen_parameter": 1.7, "slope_cm-1_per_GPa": 4.5, "kinetic_energy_and_motion": "O 99%; stretches Y–O"}, {"frequency_cm-1": 410, "symmetry": "Au", "allowed_in": "infrared", "gruneisen_parameter": 1.73, "slope_cm-1_per_GPa": 4.7, "kinetic_energy_and_motion": "O 93%; stretches In–O"}, {"frequency_cm-1": 437, "symmetry": "Eg", "allowed_in": "Raman", "gruneisen_parameter": 1.81, "slope_cm-1_per_GPa": 5.2, "kinetic_energy_and_motion": "O 98%; stretches Y–O"}, {"frequency_cm-1": 454, "symmetry": "Au", "allowed_in": "infrared", "gruneisen_parameter": 1.21, "slope_cm-1_per_GPa": 3.6, "kinetic_energy_and_motion": "O 92%; stretches Y–O"}, {"frequency_cm-1": 472, "symmetry": "Eg", "allowed_in": "Raman", "gruneisen_parameter": 1.56, "slope_cm-1_per_GPa": 4.8, "kinetic_energy_and_motion": "O 99%; stretches Y–O"}, {"frequency_cm-1": 492, "symmetry": "Eu", "allowed_in": "infrared", "gruneisen_parameter": 1.8, "slope_cm-1_per_GPa": 5.8, "kinetic_energy_and_motion": "O 97%; stretches In–O and Y–O"}, {"frequency_cm-1": 561, "symmetry": "Eg", "allowed_in": "Raman", "gruneisen_parameter": 1.34, "slope_cm-1_per_GPa": 4.9, "kinetic_energy_and_motion": "O 98%; stretches Y–O"}, {"frequency_cm-1": 563, "symmetry": "Au", "allowed_in": "infrared", "gruneisen_parameter": 1.43, "slope_cm-1_per_GPa": 5.3, "kinetic_energy_and_motion": "O 98%; stretches Y–O and In–O"}, {"frequency_cm-1": 573, "symmetry": "Eu", "allowed_in": "infrared", "gruneisen_parameter": 1.37, "slope_cm-1_per_GPa": 5.2, "kinetic_energy_and_motion": "O 97%; stretches Y–O"}, {"frequency_cm-1": 579, "symmetry": "Ag", "allowed_in": "Raman", "gruneisen_parameter": 1.48, "slope_cm-1_per_GPa": 5.6, "kinetic_energy_and_motion": "O 98%; stretches In–O and Y–O"}, {"frequency_cm-1": 614, "symmetry": "Ag", "allowed_in": "Raman", "gruneisen_parameter": 1.37, "slope_cm-1_per_GPa": 5.5, "kinetic_energy_and_motion": "O 99%; stretches In–O and Y–O"}], "bulk_modulus_GPa": 153, "percent_change_of_axes_for_1_percent_of_volume": {"a": 0.3, "c": 0.4}}, "structure": {"cell": {"a": 9.52, "c": 11.063}, "sites": [["Y", "18f", 0.0407, 0.2665, 0.2065], ["In", "3a", 0, 0, 0], ["In", "3b", 0, 0, 0.5], ["O", "18f", 0.0267, 0.2136, 0.4028], ["O", "18f", 0.028, 0.1872, 0.8752]], "relaxed_in": "r²SCAN", "starting_structure": "a calculated one from the Alexandria database"}, "ground_state": {"method": "r²SCAN", "program": "dft", "energy_above_hull_meV_per_atom": 9, "magnetic_order": "none"}, "notes_on_the_results": {"notes": ["A separate calculation of its harmonic spectrum, by frozen waves, found no imaginary mode at its own wavevectors.", "The remaining notes are on the crystal's structure and ground state.", "Learned potentials relaxed some other structures of this formula and put them higher, and DFT didn't calculate them, so one may still be lower."]}, "run_times": {"this_property": ["r²SCAN relaxation in a fixed cell, 5 runs (20 atoms, 128 k-points): from 8 s (2 steps) to 13 s (4 steps) on 16 vCPUs, summing to 53 s.", "r²SCAN DFPT Γ-point phonons with their ground state, 3 runs (20 atoms, 32 k-points): 26 to 27 s each on 16 vCPUs (AMD EPYC), summing to 79 s.", "Together these used 35 vCPU-minutes."]}}